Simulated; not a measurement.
{"formula": "SrPd2As2", "space_group": "I4/mmm", "property": "optical response and colour of a metal", "method": {"name": "r²SCAN", "program": "dft", "known_error": "In our tests on 21 metals, its reflectance near 633 nm missed the measured one by 4 percentage points in the median, but by 19 to 28 in copper, TiN and AuAl₂, and in an earlier test by 38 in VN."}, "notes": ["The spectrum is that of independent particles, without local fields or spin–orbit coupling. The free electrons' damping isn't calculated, but taken as 0.1 eV. The transitions between bands are smeared by 0.1 eV, and their lifetimes, which would smooth peaks and dips, are left out.", "The lowest plasmon is taken as the first energy at which ε₁ rises through zero with an ε₂ under 2, or under 5 if that zero is sharp. The strongest peak of energy loss can lie far higher."], "values": {"unscreened_plasma_energy_of_free_electrons_eV": 4.86, "least_unscreened_plasma_energy_over_polarisations_eV": 4.37, "polarisation_of_plasmon_and_onset": "along c", "lowest_plasmon_eV": 3.53, "interband_onset_eV": null, "width_of_clear_window_above_plasmon_eV": 0.0, "reflectance_percent": {"450 nm": 46, "550 nm": 44, "633 nm": 51, "650 nm": 49}, "permittivity_at_633_nm": {"ε1": -1.2, "ε2": 13}, "interband_ε2": {"0.5 eV": 31, "0.75 eV": 17, "1 eV": 12, "1.25 eV": 8.7, "1.5 eV": 11, "2 eV": 12, "3 eV": 9.8, "5 eV": 5.5}, "plasmonic_quality_−ε1/ε2_at_633_nm": 0.09, "colour_CIELAB": {"L*": 74, "a*": 6, "b*": 1, "C*": 6}, "sunlight_absorbed_by_an_opaque_piece_percent": 48, "daylight_through_a_10_nm_film_percent": 39, "width_of_hyperbolic_range_eV": 0.0, "absorption_of_a_small_sphere_in_water_um2_per_um3": {"400 to 700 nm": 21, "700 to 1350 nm": 10}, "mean_interband_ε2_from_800_to_2500_nm": 14}, "structure": {"cell": {"a": 4.395, "c": 10.291}, "sites": [["Sr", "2a", 0, 0, 0], ["Pd", "4d", 0, 0.5, 0.25], ["As", "4e", 0, 0, 0.3766]], "relaxed_in": "r²SCAN", "starting_structure": "a calculated one from the Materials Project"}, "ground_state": {"method": "r²SCAN", "program": "dft", "energy_above_hull_meV_per_atom": 1, "magnetic_order": "none"}, "notes_on_the_results": {"notes": ["A reflectance is a flat surface's at normal incidence, and the colour is that of its mirror reflection in daylight. They and ε are means over polarisations. The film is free-standing, and the sunlight is AM1.5G. The sphere is far smaller than the wavelength, and a value for a range is a mean over photon energy.", "The crystal is so anisotropic that the film is calculated from the whole tensor of ε, and not from its mean. The film's value is the daylight that passes through flat grains which are much wider than the wavelength, averaged over all their orientations, for unpolarised light that falls face on. A single crystal 10 nm thick would pass 37 to 43%, depending on its orientation. A film whose grains are far smaller than its thickness would pass 40%, by Bruggeman's effective medium. We haven't tested either model of the grains against a measured film, and grains of a size between them can give a value outside both.", "The free electrons' plasma energy is 4.86 eV (4.4 across c and 5.7 along c). The plasmon is given for light polarised along c, where the crystal conducts best. With the transitions between bands, the lowest plasmon lies at 3.53 eV, where that polarisation's ε₁ rises through zero and ε₂, with the free electrons' part, is 2.6. With such a loss a zero counts only if its width is under a fifth of its energy, and this one's is 0.56 eV. By axis, the lowest plasmons are: none under 8 eV (a zero at 1.36 eV is too damped) across c and 3.53 eV along c.", "Up to 8 eV, the mean ε₂ of the transitions between bands has local peaks of 13 at 1.8 eV, 11 at 2.6 eV and 7.2 at 6.1 eV. For light polarised along c, the ε₂ of the transitions between bands is already over 1 at 0.3 eV, the lowest energy that is looked at, so no onset is given. It is over 1 at the plasmon, so no clear window, in which it would stay under 1, opens there.", "At 633 nm, by axis, ε is 5.7 + 12i across c and −15 + 15i along c. Depending on the polarisation, it reflects 40% across c and 73% along c, a contrast of 33 points.", "Between 0.5 and 5 eV, a small sphere of it in water absorbs with its most prominent peak at 3.27 eV, where its cross-section for each volume is 53 μm² per μm³ and ε is −2.3 + 3.3i for the polarisation that absorbs most. The sphere's plasmon needs ε₁ near −3.5 and a small ε₂.", "From 1.36 eV to 3.52 eV, ε₁ is negative for one polarisation and positive for another, and that is the widest of several such stretches. But to count as hyperbolic it has to be larger in size than ε₂ in both, and no such range is 0.05 eV wide. Within that stretch it comes nearest at 2.32 eV, where ε is 6.6 + 7.6i across c and −7.2 + 6.2i along c."]}, "run_times": {"this_property": ["r²SCAN single point with independent-particle optics (5 atoms, 600 k-points, 45 empty bands): 4.6 min on 4 vCPUs (AMD EPYC)."]}}